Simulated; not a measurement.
{"formula": "Mg3MnCo2", "space_group": "Fd-3m", "property": "magnetic moments under pressure", "method": {"name": "r²SCAN, from cells of slightly less and more volume with the shape and atoms relaxed, at 0 K", "program": "dft", "known_error": "In our tests of r²SCAN on three strongly magnetic metals, the net moment's fall with pressure was within 12% of the measured one in two of them, but three times too small in YFe₂, and in 29 crystals whose d ln m/d ln V was 1 or more, another meta-GGA found no magnetic order in half, and typically differed by a factor of two in the rest."}, "notes": ["The remaining notes are on the crystal's structure and ground state.", "r²SCAN puts the magnetic metals Cr, Fe and Co too low in energy beside many of their compounds, so one that has been made can seem unstable, most of all where that element is among its competing phases.", "A non-collinear magnetic order, of which none was calculated, may be lower.", "r²SCAN can give a metal moments that are too large, or that the real one lacks, and can choose the wrong order."], "caution": "The crystal's structure or ground state is in some doubt; see the notes after the results.", "structure": {"origin_choice": 2, "cell": {"a": 11.522}, "sites": [["Mg", "48f", 0.4266, 0.125, 0.125], ["Mn", "16c", 0, 0, 0], ["Co", "32e", 0.2016, 0.2016, 0.2016]], "relaxed_in": "r²SCAN", "starting_structure": "a guess, made by putting other elements into another crystal's structure, and relaxing or resizing it with learned potentials"}, "values": {"log_moment_slope_with_log_volume": 1.33, "hydrostatic_bulk_modulus_GPa": 57.8}, "ground_state": {"method": "r²SCAN", "program": "dft", "energy_above_hull_meV_per_atom": 102, "magnetic_order": "antiferromagnetic", "kind_of_order_is_decided_in_this_method": false}, "notes_on_the_results": {"notes": ["With 2% less and more volume (steps of 0.02 in ln V), and the shape and atoms relaxed, in the same magnetic order, the pressure changes by +1.21 and −1.10 GPa, which is a bulk modulus of 57.8 GPa.", "The integral of the spin density's size, which is 1.21 μB per atom, changes by −2.80% when squeezed and by +2.54% when stretched, so d ln m/d ln V is 1.33.", "The remaining notes are on the crystal's structure and ground state.", "The magnetic order is undecided, since the lowest states are too close to rank with confidence.", "In its magnetic order, a distortion shifts atoms by up to 0.09 Å, which is averaged out in the structure that is given."]}, "run_times": {"this_property": ["r²SCAN relaxation in a fixed cell, 5 runs (24 atoms, 6×6×6 k-mesh, spin-polarised): from 76 s (1 step) to 5.7 min (6 steps) on 16 vCPUs (Intel Xeon), summing to 20 min."]}}